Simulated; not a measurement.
{"formula": "Ba2Ga5Ge3", "space_group": "P-4m2", "property": "plasma frequency and Fermi velocity", "method": {"name": "r²SCAN", "program": "The DFT code and BoltzTraP2 26.3.1", "known_error": "In our tests on 28 metals, its plasma frequencies missed the measured ones by 13% in the median and were mostly too high, most of all in the magnets Fe and FeSn, at 1.7 and 2.6 times the measured."}, "notes": ["BoltzTraP2 interpolated the bands from 1470 irreducible k-points. The sums over the Fermi surface are at 300 K, without spin–orbit coupling. The plasma frequency is Drude's, unscreened. All electrons are taken to have one mean free path λ, which isn't calculated. Correlations that make electrons heavier are left out."], "values": {"plasma_frequency_eV": 4.8, "rms_fermi_velocity_1e5_m_per_s": 8.98, "resistivity_times_mean_free_path_1e-16_ohm_m2": 20.5, "lowest_plasma_frequency_eV": 0.99, "highest_plasma_frequency_eV": 5.84, "resistivity_times_mean_free_path_along_best_axis_1e-16_ohm_m2": 14.0, "resistivity_times_mean_free_path_along_worst_axis_1e-16_ohm_m2": 315}, "structure": {"cell": {"a": 4.759, "c": 10.125}, "sites": [["Ba", "2g", 0, 0.5, 0.2486], ["Ga", "1a", 0, 0, 0], ["Ga", "1b", 0.5, 0.5, 0], ["Ga", "1c", 0.5, 0.5, 0.5], ["Ga", "2g", 0, 0.5, 0.8757], ["Ge", "1d", 0, 0, 0.5], ["Ge", "2g", 0, 0.5, 0.618]], "relaxed_in": "r²SCAN", "starting_structure": "a calculated one from the Alexandria database"}, "ground_state": {"method": "r²SCAN", "program": "dft", "energy_above_hull_meV_per_atom": 82, "magnetic_order": "none"}, "notes_on_the_results": {"notes": ["The plasma frequency is 5.84 eV in the ab plane and 0.99 along c, with a root mean square of 4.80. On their own k-mesh, these sums have 0.25 states per eV and atom at the Fermi level.", "The resistivity times λ is 14.0 × 10⁻¹⁶ Ω m² in the ab plane and 315 along c, with a harmonic mean of 20.5.", "The remaining notes are on the crystal's structure and ground state.", "Another structure of this formula, one from Alexandria in space group Ibam, lies 16 meV per atom below the crystal."]}, "run_times": {"this_property": ["r²SCAN single point with band energies (10 atoms, 192 k-points, bands at 40 k-points): 33 s on 4 vCPUs (Intel Xeon).", "r²SCAN single point with band energies, 8 runs (10 atoms, 192 k-points): from 17 s (bands at 105 k-points) to 46 s (bands at 320 k-points) on 16 vCPUs, summing to 3.9 min.", "BoltzTraP2, band interpolation and Boltzmann transport, 5 runs (10 atoms, 4 bands): from 6 s (40 irreducible k-points) to 32 s (1,470 irreducible k-points) on 4 vCPUs (AMD EPYC), summing to 70 s.", "Together these used 69 vCPU-minutes."]}}